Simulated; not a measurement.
{"formula": "GeNbS3", "space_group": "Pnma", "property": "electric field gradients and quadrupole couplings", "method": {"name": "r²SCAN+rVV10", "program": "dft", "known_error": "In our tests on 74 crystals, 83 quadrupole couplings of various elements lay typically 10% from the measured ones, and within 25% four times in five, though small ones can be far off."}, "notes": ["The gradients are for atoms at rest. Vzz is the tensor's principal value of largest size. A coupling is the size of eQVzz/h, for the isotope's tabulated quadrupole moment Q (Stone, IAEA, INDC(NDS)-0833, 2021). A site's number counts its element's sites in the structure's order."], "caution": "Some of these results are doubtful; see the notes after them.", "values": {"sites": {"Ge": {"Vzz_1e21_V_per_m2": -6.35, "asymmetry": 0.46, "isotope": "73Ge", "quadrupole_coupling_size_MHz": 30.1, "highest_NQR_line_MHz": 4.93}, "Nb": {"Vzz_1e21_V_per_m2": -4.94, "asymmetry": 0.88, "Vzz_axis": "at 48° to its shortest bond (to S)", "isotope": "93Nb", "quadrupole_coupling_size_MHz": 38.2, "highest_NQR_line_MHz": 5.95}, "S1": {"Vzz_1e21_V_per_m2": -6.86, "asymmetry": 0.29, "isotope": "33S", "quadrupole_coupling_size_MHz": 11.5, "highest_NQR_line_MHz": 5.83}, "S2": {"Vzz_1e21_V_per_m2": 5.87, "asymmetry": 0.26, "isotope": "33S", "quadrupole_coupling_size_MHz": 9.84, "highest_NQR_line_MHz": 4.98}, "S3": {"Vzz_1e21_V_per_m2": -1.41, "asymmetry": 0.3, "isotope": "33S", "quadrupole_coupling_size_MHz": 2.37, "highest_NQR_line_MHz": 1.2}}}, "structure": {"cell": {"a": 12.05, "b": 3.415, "c": 10.79}, "sites": [["Ge", "4c", 0.1283, 0.25, 0.1181], ["Nb", "4c", 0.4603, 0.25, 0.8828], ["S", "4c", 0.0053, 0.25, 0.8491], ["S", "4c", 0.1842, 0.25, 0.3335], ["S", "4c", 0.3925, 0.25, 0.0949]], "relaxed_in": "r²SCAN+rVV10", "starting_structure": "a calculated one from the Alexandria database"}, "ground_state": {"method": "r²SCAN+rVV10", "program": "dft", "energy_above_hull_meV_per_atom": 103, "magnetic_order": "none"}, "notes_on_the_results": {"notes": ["By Löwdin's projections, Nb's d orbitals hold 3.96 electrons, and dxy + dx²−y² − (dxz + dyz)/2 − dz² is −0.12, with z along the axis of Vzz. These counts move charge from anions to cations, so they compare only between sites with like neighbours, and to about 0.03 electron. A positive imbalance makes Vzz more positive, but uneven p orbitals, which aren't counted, often outweigh it.", "At Ge, S1, S2 and S3, a coarser mesh of k-points may change the gradient by up to a quarter, or by 0.04 × 10²¹ V/m² where it is small.", "Where the asymmetry is near 1, Vzz's sign and axis say little."]}, "run_times": {"this_property": ["r²SCAN+rVV10 single point with electric field gradients, 2 runs (20 atoms): 20 s (198 k-points) and 26 s (450 k-points) on 16 vCPUs (AMD EPYC).", "r²SCAN+rVV10 single point (20 atoms, 198 k-points): 23 s on 16 vCPUs (AMD EPYC).", "Together these used 18 vCPU-minutes."]}}